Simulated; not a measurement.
{"film": "amorphous Ga–Zn oxide (Ga:Zn = 2:1)", "defect": "one H in an oxygen vacancy", "series": "Single H atoms in oxygen vacancies in amorphous Ga–Zn oxide (Ga:Zn = 2:1), from site to site", "method": "Plane-wave PAW DFT in our DFT code, at the one k-point (¼, ¼, ¼) and at the film's own fixed lattice. r²SCAN found the structures, with the middle of a smooth cutoff at 330 eV in the searches and then at 540 eV. HSE06, DD-PBE0 and HISS are single points at those structures, at 510 eV. DD-PBE0 has 1/ε∞ = 0.313 of exact exchange, by the film's calculated ε∞, and HISS is a double range-separated hybrid. An even number of electrons was relaxed without spin, and then tested for a lower magnetic state in r²SCAN, but in the hybrids only at saddles with a narrow gap. \"HSE06, relaxed\" is no single point, but has each structure converged again in HSE06. At each charge DFT relaxed starting structures about the site, and for a full shell that stayed there a learned potential proposed more. The lowest form at the site was taken, which needn't be the lowest in the cell. Where hops were searched, it then settled, step by step, into any lower minimum that it reaches with its electrons kept, either over less than 0.2 eV or, if that minimum is no hop away, by a way no higher than its lowest hop. Values are for the settled form unless they say otherwise. Only forms with the H on metal were searched, and a hydroxyl beside trapped electrons may lie lower. Further electrons count as the defect's if a metal within 4.2 Å of the H has a good share of them, so their trap may be a new bond beside it. Some starts at −1 moved metals or an O by 1 to 3 Å to make room for one, and how fast such a form arises is unknown. The learned potential followed up only the first round of those starts, and only where that gave a new or lower form. A formation energy has the Fermi level at the conduction edge, counts O from ½O₂ and H from ½H₂ at rest, and has Kumagai and Oba's correction for a charge's images. A level (q/q′) is the Fermi level at which those charges tie. Levels are counted from the same method's conduction edge in the perfect cell, with its atoms at rest, so a negative one is in the gap and a positive one in the band. That edge is at Γ, from a 2×2×2 mesh. Electrons that spread over more than a quarter of the atoms are the band's, and give no value. Atoms' shares and charges, lengths and harmonic wavenumbers are r²SCAN's. A free energy adds the ideal gas and three modes for each atom that comes or goes, and no other change in the film's vibrations or edges. To see whether the glass itself had relaxed, each full shell's form was undone, with any missing O put back in the best of up to 25 holes. A form one hop away wasn't, and may include such a gain. It's the end of one of the lowest few hops, and others may end lower. In, Ga and Zn count as bonded to O within 2.65, 2.35 and 2.5 Å, and to H within 2.45, 2.2 and 2.25. A bond to O is broken or made if it passes that by 0.15 Å on both sides. Coordinates are in Å from the O, the vacant site, the H or the middle of two H.", "film's_making": "The film is modelled by 8 cubic, periodic and stoichiometric cells of 168 atoms, with no surface and no hydrogen of their own. A learned potential cooled each from a melt, at 10 K/ps from 1,900 to 700 K, at no pressure. r²SCAN relaxed the cells to zero pressure, though a cube keeps a shear stress of about 1 GPa, and aged them: it put a vacancy (neutral, and +2) or a proton at each O, or a hydride beside each metal atom, relaxed, undid that and relaxed again, and kept any form that was over 0.04 eV lower with no O–O or metal–metal bond. A wider search can still find lower ones. A sputtered or ALD film isn't made so, and its structure may differ.", "known_errors": "At 34 sites r²SCAN's search was repeated with twice the effort and another seed. Of their 60 forms, 49 kept their energy within 0.05 eV. Seven came out lower, by up to 0.4 eV (about 30% of r²SCAN's gap), and four higher, by up to 0.75. Forms in five compositions were relaxed again in cells eight times as large, in r²SCAN at the lower cutoff and with no new search. Some bare vacancies then gave their electrons to the band, and fell by 0.4 to 1.5 eV (30% of r²SCAN's gap or more), so the small cell can hold forms that a film wouldn't. They were all three neutral ones whose filled level lay within 0.3 eV of the conduction edge, three of 13 from there to 0.7, and seven of nine at +1 within 0.6, but none of 13 deeper forms. With electrons kept at the defect, 39 levels moved by 0.05 eV (root mean square; 4% of that gap), and 81 formation energies by 0.06, but 20 others, in which more than five atoms move over 0.5 Å, by 0.18 (15%). At the same structures, 16 r²SCAN levels differed in VASP by 0.04 eV, and 40 formation energies by 0.07 (root mean squares; 3 and 5% of the gap). From each method's conduction edge, 29 levels lay on average 0.57 eV higher in r²SCAN than in the RPA with G₀W₀'s edge, and 0.40 higher in HSE06 (19 and 14% of G₀W₀'s gap). DD-PBE0's and HISS's differed from the RPA's by 2 and 5% of it (root mean squares), though their gaps are 17% wider. Those tests were made before starts that rearrange the film were added at −1. With about twice the starts, that form's energy then stayed within 0.05 eV at 11 of 16 sites, fell at two, by up to 0.7 eV (about half of r²SCAN's gap), and rose at three, by up to 0.5. In cells eight times as large, 20 forms with two electrons trapped beside one H were relaxed again too. Five of the nine whose filled level lay over r²SCAN's conduction edge or within 0.3 eV of it gave them to the band, but none of 11 deeper ones. With their electrons kept, their levels moved by 0.05 eV (root mean square; 3% of r²SCAN's gap). ", "lab_check": "We found no measured thermodynamic level or formation energy of this defect in an amorphous film, so those and their trends with composition are unchecked. In crystalline ZnO, r²SCAN makes H on an O site a shallow donor, as is observed. Five of hydrogen's harmonic wavenumbers in crystalline ZnO and In₂O₃ were 5.3% from measured ones in r²SCAN (root mean square, with the stretches' anharmonicity taken out), which just misses our bar of 5%. This defect's two were 8% low and 5% high. HSE06's gap of amorphous InGaZnO₄ is 21% under measured ones, and DD-PBE0's and HISS's are 8 to 9% over.", "cell": {"atoms": "Ga48 Zn24 O96", "side_Å": 12.8, "film's_density_g/cm³": 5.08}, "site": "cell 4, site 161 (Ga2Zn), an O that was chosen at random, apart from its cell's others, but its defect then led to a lower form of the cell, in which it needn't be a typical one", "that_O_in_the_perfect_film": {"its_metals_(and_how_many_O_each_has)": "Ga at 1.83 Å (4 O), Ga at 1.96 Å (5 O), Zn at 2.02 Å (4 O)", "Bader_charge_e": -1.31, "electron's_potential_energy_over_the_mean_at_O_eV": 0.47, "atoms_within_3.5_Å_xyz": "O 0.00 0.00 0.00; Ga 0.01 -1.21 -1.38; Ga 1.21 0.43 1.48; Zn -1.87 0.56 0.50; Ga 0.14 2.62 -0.23; O 0.58 2.17 1.52; O 2.72 0.26 0.46; O 0.40 -0.83 2.62; O -1.28 -0.43 -2.45; O -1.69 2.35 -0.25; O 0.23 -2.86 -0.68; O 0.95 2.19 -1.82; O -2.96 -0.95 -0.20; Zn -0.45 1.29 -2.92; O -2.40 0.38 2.44"}, "cell's_gap_eV": {"r²SCAN": 1.85, "HSE06": 3.04, "DD-PBE0": 4.38, "HISS": 3.99, "HSE06, relaxed": 3.08}, "calculated_static_permittivity_in_the_correction": 10.4, "charges": [{"charge": "+1", "starting_structures": "25", "hydrogen_is": "H on metal", "hydrogen": [{"nearest_O_Å": 2.167, "its_metals": "Ga at 1.54 Å (3 O), Zn at 2.07 Å (4 O)", "Bader_charge_e": -0.38}], "from_the_chosen_site_Å": 1.37, "film's_change": {"furthest_move": "Ga by 0.52 Å", "move_over_0.5_Å": "1 Ga"}, "atoms_within_3.5_Å_xyz": "H 0.00 0.00 0.00; Ga -0.88 -0.88 -0.90; Zn 2.03 -0.39 -0.13; O 1.57 0.92 1.18; O -1.05 -2.49 -0.10; O 1.89 0.73 -1.82; O -0.13 2.59 -1.05; O -2.28 0.07 -1.62; Ga 0.40 1.17 2.53; O -0.02 -1.32 -2.56; Zn -1.51 1.77 -2.23; O -0.67 -0.22 3.18; O 1.95 -2.47 1.03; Ga -0.95 3.14 0.49; Ga 0.85 0.20 -3.24; Ga 1.65 2.55 -1.58", "H's_wavenumbers_cm⁻¹": [2057, 626, 619], "formation_energy_eV": {"r²SCAN": 3.24, "HSE06": 3.3, "DD-PBE0": 3.87, "HISS": 3.8, "HSE06, relaxed": 3.32}, "of_which_the_images'_correction_in_r²SCAN_eV": 0.14, "to_add_for_a_free_energy_eV": {"for its O, against 0.2 bar of O₂": {"100 °C": -0.39}, "for its H, against 0.05 bar of H₂": {"100 °C": 0.32, "250 °C": 0.44}, "note": "Those two gases can't be in equilibrium together. In H₂, water sets a far lower potential for O, which wasn't calculated."}}, {"charge": "0", "starting_structures": "12, of which 3 gave electrons to the conduction band", "hydrogen_is": "H on metal", "hydrogen": [{"nearest_O_Å": 2.642, "its_metals": "Zn at 1.76 Å (3 O), Ga at 1.80 Å (3 O)", "Bader_charge_e": -0.46}], "trapped_electrons": {"of_the_highest_filled_level": "Ga with 3 O has 25% (and gains 0.52 e), Zn with 3 O has 15% (and gains 0.14 e)", "closest_of_those_metals": "Ga–Zn at 2.70 Å, against 3.45 in the perfect film"}, "from_the_chosen_site_Å": 0.36, "film's_change": {"furthest_move": "Zn by 0.53 Å", "move_over_0.5_Å": "1 Zn"}, "trapped_electrons'_Kohn–Sham_level_eV": {"r²SCAN": -0.2, "HSE06": -0.84, "DD-PBE0": -2.0, "HISS": -1.43, "HSE06, relaxed": -0.86}, "formation_energy_eV": {"r²SCAN": 4.01, "HSE06": 3.9, "DD-PBE0": 3.97, "HISS": 4.19, "HSE06, relaxed": 3.89}}, {"charge": "−1", "starting_structures": "94, of which 31 gave electrons to the conduction band, 11 trapped their charge elsewhere in the film and 3 went to another place or bonding", "hydrogen_is": "H on metal", "hydrogen": [{"nearest_O_Å": 2.662, "its_metals": "Zn at 1.69 Å (3 O), Ga at 1.74 Å (2 O)", "Bader_charge_e": -0.48}], "trapped_electrons": {"of_the_highest_filled_level": "Ga with 2 O has 26% (and gains 0.94 e), Zn with 3 O has 18% (and gains 0.31 e)", "closest_of_those_metals": "Ga–Zn at 2.36 Å, against 3.45 in the perfect film"}, "from_the_chosen_site_Å": 0.49, "film's_change": {"furthest_move": "Ga by 0.78 Å", "move_over_0.5_Å": "1 Ga, 2 O and 2 Zn", "bonds_broken": "2 Ga–O", "bonds_made": "1 Ga–O and 1 Zn–O"}, "atoms_within_3.5_Å_xyz": "H 0.00 0.00 0.00; Zn -1.48 0.68 0.46; Ga 0.82 -1.03 -1.14; O 0.89 -0.58 2.44; O -2.54 -0.83 -0.33; Ga 1.89 0.84 1.73; O -1.25 2.44 -0.34; O -0.62 -0.70 -2.66; Ga 0.56 2.78 -0.33; O 0.36 -2.77 -0.73; O 0.92 2.36 1.46; O 3.02 0.61 0.36; O 1.40 2.11 -1.84; O -1.95 0.54 2.38; Zn 0.05 1.25 -3.03; Ga -2.47 -0.80 -2.17; Zn 3.16 -0.72 -1.12; O -1.06 -2.78 1.75", "H's_wavenumbers_cm⁻¹": [1604, 840, 618], "trapped_electrons'_Kohn–Sham_level_eV": {"r²SCAN": -0.36, "HSE06": -1.09, "DD-PBE0": -2.25, "HISS": -1.67, "HSE06, relaxed": -1.09}, "formation_energy_eV": {"r²SCAN": 4.06, "HSE06": 3.67, "DD-PBE0": 3.23, "HISS": 3.69, "HSE06, relaxed": 3.63}, "of_which_the_images'_correction_in_r²SCAN_eV": 0.08, "to_add_for_a_free_energy_eV": {"for its O, against 0.2 bar of O₂": {"100 °C": -0.39}, "for its H, against 0.05 bar of H₂": {"100 °C": 0.3}, "note": "Those two gases can't be in equilibrium together. In H₂, water sets a far lower potential for O, which wasn't calculated."}}], "level_(+1/−1)_from_the_conduction_edge_eV": {"r²SCAN": 0.41, "HSE06": 0.18, "DD-PBE0": -0.32, "HISS": -0.06, "HSE06, relaxed": 0.16}, "stable_charge_at_the_conduction_edge,_before_any_hop": {"r²SCAN": "+1", "HSE06": "+1", "DD-PBE0": "−1", "HISS": "−1", "HSE06, relaxed": "+1"}, "those_methods_agree_on_it": false, "notes": ["Adding this defect and undoing it lowered the cell by 0.05 eV in r²SCAN, so the search began again from the lower cell, in which the chosen O may have moved, and all values are counted from that.", "At charge 0, in r²SCAN, the highest filled level lies over the conduction edge or within 0.6 eV of it, so in a larger cell the band may take its electrons.", "At charge −1, the film doesn't go back once the defect is undone, but in r²SCAN stays 0.27 eV over where it began."], "note_on_the_runs": "A run of rough relaxations has up to four, with the time of all and the steps of the longest.", "run_times": ["rough r²SCAN relaxations of a search, in our DFT code, 81 runs (168 atoms): 94 to 4,745 s each on 4 vCPUs (AMD EPYC, AMD EPYC 9755, Intel Xeon).", "relaxations with a learned potential, and not DFT, 3 runs (168 atoms): 6 to 9 s each on one shared H100.", "rough r²SCAN relaxations of a search, in our DFT code, 37 runs (168 atoms): 11 to 84 s each on one H100.", "r²SCAN relaxation and single point, in our DFT code, 3 runs (168 atoms): 14 to 20 s each on one H100.", "single points in HSE06, DD-PBE0, HISS, with the search for lower states, in our DFT code, 5 runs (168 atoms): 39 to 144 s each on one H100.", "HSE06 relaxation and single point, in our DFT code, 5 runs (168 atoms): 20 to 61 s each on one H100.", "r²SCAN force constants by finite differences, in our DFT code, 3 runs (168 atoms): 237 to 371 s each on 8 vCPUs (AMD EPYC 9755).", "r²SCAN relaxation and single point, in our DFT code, 3 runs (168 atoms): 246 to 709 s each on 8 vCPUs (AMD EPYC, AMD EPYC 9755, Intel Xeon).", "the molecule O₂ in each method, in our DFT code (2 atoms): 43 s on one H200.", "the molecule H₂ in each method, in our DFT code (2 atoms): 56 s on one H200.", "rough r²SCAN relaxations of a search, in our DFT code (168 atoms): 7 s on one H200.", "single points in r²SCAN, HSE06, DD-PBE0, HISS, with the search for lower states, in our DFT code (168 atoms): 120 s on one H100.", "single points in HSE06, with the search for lower states, in our DFT code (168 atoms): 41 s on one H100.", "r²SCAN relaxation and single point, in our DFT code (168 atoms): 10 s on one H200."]}